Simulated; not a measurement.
{"material": "amorphous As₆Se₉₄", "family": "selector and phase-change alloys", "design": {"base": "Se", "second": "As", "second_percent": 6, "third": null, "third_percent": 0, "fourth": null, "fourth_percent": 0}, "nominal_atomic_percent": {"As": 6.0, "Se": 94.0}, "method": "One cell of this glass, which learned potentials quenched from the melt and DFT then relaxed. One cell's values scatter about the glass's. The melts were cooled under a load, which was chosen to bring six trial glasses near their measured densities. So fast a quench leaves more disorder than a real glass has, and the composition may really crystallise or unmix. VASP then calculated the cells in r²SCAN+rVV10 at one k-point, without spin. A cell counts as relaxed if no force is over 0.15 eV/Å. A learned potential proposes how the ions follow a strain or a field, and directions in which it slides are pinned. That can leave one cell's modulus a fifth too high. The moduli are Voigt's averages, an upper bound. Neighbours are counted within 0.4 Å of the sum of their covalent radii but not across four-membered rings, and their means are over the atoms. The mean bond length averages each kind of bond's median. The formation energy is from the elements' crystals and molecules, whose runs had their own cutoff and k-meshes, with no correction. The electrons' responses are plain r²SCAN's. The spectrum is of independent electrons on a finer mesh, with the empty bands raised by HSE06's shift. Tauc's line is fitted where α is 100,000 to 400,000 per cm. The index is at 1550 nm, from that spectrum alone. The index leaves out the defects' absorption, below the Tauc gap or under 0.25 eV in r²SCAN. A nearly gapless cell's index can be a fifth from the others'.", "check_against_measurements": {"summary": "Against measurements on chalcogenide films and glasses, this method's mean error, and its root-mean-square error in a change, were: density 3% low and 4% (32 cases, and 1 with no value); Young's modulus 14% low and 20% (32 cases); index 7% high and 11% (18 cases); dielectric constant κ 4% high and 24% (8 cases, and 2 with no value); Tauc gap 22% low and 29% (27 cases). Over amorphous materials of all sorts, they were 1% high and 2% for 50 bond lengths, and 1% high and 13% for 53 coordination numbers. Between like materials the Tauc gap did no better than predicting no change. There were too few cases to judge dielectric constant κ. No formation energy or thermal conductivity was compared.", "properties": {"density": {"bar": "met", "least_change_taken_as_resolved": "10%"}, "Young's modulus": {"bar": "missed, with an error in a change of 20%, against a bar of 13% and 44% for predicting no change", "least_change_taken_as_resolved": "22%"}, "refractive index": {"bar": "missed, with an error in a change of 11%, against a bar of 3.5% and 22% for predicting no change", "least_change_taken_as_resolved": "13%"}, "mean bond length": {"bar": "missed, with an error in a change of 2.7% among films, against a bar of 2% and 22% for predicting no change", "least_change_taken_as_resolved": "4%"}, "mean coordination number": {"bar": "missed, with an error in a change of 13% (15% among films), against a bar of 10% and 69% for predicting no change", "least_change_taken_as_resolved": "17%"}}, "failed": {"Tauc gap, between like materials": "an error in a change of 29%, against a bar of 9% and 24% for predicting no change"}}, "atoms_in_the_cell": {"As": 6, "Se": 94}, "density_g_per_cm3": 4.141, "youngs_modulus_gpa": 10.97, "mean_coordination": 2.06, "mean_bond_length_angstrom": 2.365, "formation_energy_ev_per_atom": 0.073, "bulk_modulus_gpa": 9.982, "shear_modulus_gpa": 4.165, "failures": [], "structure_from_the_learned_potential": {"cubic_cell_side_angstrom": 14.503, "positions_angstrom": {"As": [[9.975, 1.883, 2.631], [4.101, 6.517, 12.555], [2.127, 5.739, 5.329], [9.815, 6.967, 9.543], [11.028, 3.844, 12.561], [10.93, 10.437, 10.367]], "Se": [[7.406, 6.541, 1.957], [4.024, 13.576, 7.075], [8.052, 11.819, 0.497], [14.438, 1.2, 5.706], [10.866, 13.721, 8.835], [13.642, 14.429, 14.153], [9.168, 8.875, 10.884], [0.236, 6.837, 6.465], [14.235, 14.082, 3.085], [12.002, 0.187, 10.602], [5.961, 3.221, 5.954], [3.373, 6.733, 1.45], [13.836, 10.22, 3.483], [8.979, 10.368, 5.271], [13.937, 5.073, 13.57], [12.053, 13.558, 3.882], [7.932, 1.267, 3.794], [6.345, 2.368, 2.439], [1.328, 11.173, 7.671], [2.751, 9.85, 11.207], [4.885, 14.123, 11.086], [5.867, 9.833, 7.445], [2.713, 11.043, 5.758], [3.614, 7.429, 6.167], [7.988, 13.02, 13.037], [4.833, 4.477, 7.628], [12.696, 1.672, 7.134], [14.023, 2.893, 11.009], [10.726, 14.147, 2.07], [14.139, 12.67, 7.106], [8.97, 12.716, 5.06], [14.268, 12.739, 1.192], [5.776, 0.843, 0.761], [7.29, 4.81, 4.945], [10.672, 8.182, 7.669], [5.669, 14.185, 5.611], [11.954, 9.796, 2.047], [5.544, 3.195, 11.718], [8.762, 4.047, 11.734], [7.116, 5.168, 0.064], [6.489, 6.735, 12.953], [13.94, 13.218, 10.676], [13.29, 10.755, 13.162], [2.586, 2.726, 3.741], [2.64, 4.064, 6.993], [3.915, 1.515, 12.106], [13.037, 8.944, 0.202], [2.479, 8.958, 4.726], [8.006, 2.529, 8.491], [9.023, 2.012, 10.534], [9.649, 3.374, 7.021], [6.913, 7.709, 7.672], [11.965, 4.696, 4.991], [7.668, 13.566, 6.777], [12.957, 8.132, 11.383], [14.087, 4.101, 1.237], [5.585, 12.818, 12.906], [1.166, 4.16, 12.313], [4.209, 4.875, 10.782], [3.429, 5.044, 14.304], [14.352, 6.032, 2.534], [0.396, 3.19, 4.366], [6.098, 10.838, 9.535], [4.918, 11.583, 3.011], [13.259, 5.213, 7.049], [10.861, 5.301, 14.452], [2.331, 1.939, 1.488], [11.898, 6.193, 10.487], [5.777, 6.051, 3.577], [2.923, 10.186, 0.025], [9.391, 8.439, 0.408], [1.752, 8.264, 0.674], [12.209, 11.327, 6.742], [12.237, 6.465, 3.563], [10.205, 7.164, 13.047], [14.179, 9.047, 9.584], [1.833, 8.204, 9.692], [9.33, 12.107, 9.618], [3.667, 0.045, 1.493], [3.822, 0.991, 8.524], [4.995, 9.336, 11.004], [7.875, 9.666, 3.318], [10.6, 1.526, 5.908], [0.56, 2.282, 9.065], [13.081, 9.512, 5.544], [8.85, 7.394, 6.385], [7.448, 9.628, 14.306], [1.713, 0.194, 9.326], [8.859, 2.111, 0.506], [5.596, 9.41, 3.799], [2.808, 11.311, 2.12], [10.782, 1.728, 13.72], [11.114, 11.395, 12.59], [0.657, 14.252, 12.414]]}}, "structure_relaxed_by_dft": {"cubic_cell_side_angstrom": 14.67, "positions_angstrom": {"As": [[10.248, 1.569, 2.256], [3.732, 6.404, 12.463], [1.954, 6.065, 5.591], [10.372, 7.097, 9.698], [10.48, 3.883, 12.559], [11.341, 10.615, 10.492]], "Se": [[7.428, 6.313, 1.484], [3.762, 14.355, 6.35], [7.782, 11.816, 14.646], [0.128, 1.235, 5.91], [11.234, 13.747, 8.838], [13.28, 14.512, 0.029], [9.669, 8.95, 11.049], [0.341, 6.864, 7.296], [14.599, 14.335, 3.268], [12.148, 0.331, 10.551], [6.128, 3.511, 5.807], [3.544, 6.844, 1.276], [14.128, 10.572, 3.548], [9.104, 10.584, 5.404], [13.381, 4.972, 13.689], [12.461, 13.739, 4.231], [8.23, 1.034, 3.488], [6.691, 2.53, 2.53], [1.761, 11.426, 8.043], [3.135, 10.063, 11.431], [3.662, 14.068, 11.755], [6.11, 9.49, 7.623], [3.228, 11.169, 6.199], [3.831, 7.407, 6.201], [7.182, 12.655, 12.559], [4.904, 4.619, 7.528], [12.921, 1.686, 7.181], [13.989, 3.206, 10.8], [11.028, 13.916, 2.425], [14.65, 12.759, 7.354], [9.103, 12.904, 5.741], [14.561, 13.023, 1.353], [5.783, 1.347, 0.718], [7.504, 5.096, 4.826], [10.97, 8.338, 7.739], [5.926, 0.08, 5.71], [12.152, 10.217, 2.28], [4.894, 2.967, 11.331], [8.212, 3.283, 11.942], [6.52, 4.813, 14.547], [6.149, 6.28, 12.78], [14.233, 13.88, 11.116], [13.535, 10.981, 13.542], [2.546, 2.831, 3.682], [2.779, 4.072, 6.721], [3.646, 1.566, 12.756], [13.02, 9.207, 0.367], [2.809, 9.213, 4.979], [8.229, 2.535, 8.25], [8.958, 1.716, 10.341], [9.967, 3.413, 6.933], [7.303, 7.479, 7.949], [12.134, 5.461, 5.13], [7.347, 13.446, 7.172], [13.382, 8.349, 11.653], [13.834, 3.842, 1.051], [4.861, 12.783, 13.245], [0.616, 4.604, 12.34], [3.426, 4.69, 10.73], [2.939, 5.201, 14.375], [0.185, 5.514, 2.329], [0.394, 3.184, 4.445], [6.407, 10.681, 9.611], [5.107, 11.897, 3.164], [13.546, 5.097, 7.101], [10.254, 5.06, 14.637], [2.208, 1.783, 1.539], [12.557, 6.446, 10.576], [6.097, 6.383, 3.403], [2.875, 10.403, 0.366], [9.619, 8.795, 0.2], [1.801, 8.431, 1.016], [12.853, 11.23, 7.027], [13.208, 6.738, 3.552], [10.106, 7.143, 13.328], [14.653, 9.392, 9.937], [2.075, 8.4, 10.012], [9.682, 12.275, 9.862], [3.908, 0.201, 1.593], [3.909, 1.075, 8.33], [5.343, 9.394, 11.285], [8.139, 10.11, 3.305], [10.933, 1.585, 5.768], [0.643, 2.662, 9.046], [13.759, 9.582, 5.613], [9.197, 7.262, 6.575], [7.331, 9.504, 0.081], [1.908, 0.551, 9.407], [9.267, 1.049, 0.117], [5.877, 9.692, 3.78], [2.933, 11.581, 2.445], [11.109, 1.764, 13.548], [11.507, 11.725, 12.637], [0.047, 0.53, 12.984]]}}, "run_times": ["melt and quench on a learned NEP in LAMMPS, and an anneal on PET-MAD-S 1.6, 6 runs (100 atoms): 1,048 to 1,594 s each on 4 vCPUs (AMD EPYC).", "r²SCAN+rVV10 relaxation in VASP, 6 runs (100 atoms): 586 to 2,111 s each on 16 vCPUs (AMD EPYC, Intel Xeon).", "r²SCAN response to a field in VASP, 4 runs (100 atoms): 2,051 to 4,631 s each on 16 vCPUs (AMD EPYC).", "r²SCAN+rVV10 force constants in VASP, 4 runs (100 atoms): 501 to 1,090 s each on 16 vCPUs (AMD EPYC, Intel Xeon).", "r²SCAN+rVV10 elastic constants in VASP, 6 runs (100 atoms): 676 to 1,736 s each on 16 vCPUs (AMD EPYC, Intel Xeon).", "HSE06 levels in VASP, 4 runs (100 atoms): 223 to 815 s each on 16 vCPUs (AMD EPYC).", "r²SCAN optical spectrum in VASP, 4 runs (100 atoms): 659 to 745 s each on 16 vCPUs (AMD EPYC)."]}